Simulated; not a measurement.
{"formula": "ThAuSi", "space_group": "P-6m2", "property": "surface energy and work function", "of": {"face": "(0 0 0 1)", "terminations": ["Th, with AuSi at 2.10 Å beneath it as cut", "AuSi, with Th at 2.10 Å beneath it as cut"]}, "method": {"name": "r²SCAN on a slab", "program": "dft", "known_error": "In our r²SCAN tests, work functions were 0.2 eV too low on average and up to 0.7 (37 faces of 16 crystals), and five elements' mean surface energies within 21% of measurement; compounds' are untested."}, "notes": ["The surface stress is rough: in our test on one face of a metal, it went from 0.8 to 1.9 N/m with the mesh and the thickness.", "The cut breaks 18.9 Th–Au (3.25 Å) and 18.9 Th–Si (3.25 Å) bonds per nm², for the two new faces together.", "The slab's two sides differ, so its energy and stress are their means, and any pair of numbers is in the order of the terminations.", "The slab is bare and stoichiometric. A learned potential (PET-OMat) chose its cut and starting positions, from which r²SCAN relaxed it, with its middle held. A reconstruction may have been missed, and no other thickness was tried.", "The values leave out spin–orbit coupling."], "values": {"mean_surface_energy_J_per_m2": 1.78, "work_function_eV": [3.51, 4.93], "mean_tensile_surface_stress_averaged_over_directions_N_per_m": 1.3, "outer_atoms_move_out_from_slab_middle_A": [{"Th": -0.16}, {"Au": -0.02, "Si": -0.2}]}, "structure": {"cell": {"a": 4.285, "c": 4.202}, "sites": [["Th", "1a", 0, 0, 0], ["Au", "1d", "1/3", "2/3", 0.5], ["Si", "1f", "2/3", "1/3", 0.5]], "relaxed_in": "r²SCAN", "starting_structure": "a measured one from the Crystallography Open Database", "slab": {"atoms": 12, "thickness_A": 16.8, "surface_cell": {"a": 4.29, "b": 4.29, "gamma": 120.0}}}, "ground_state": {"method": "r²SCAN", "program": "dft", "energy_above_hull_meV_per_atom": 0, "magnetic_order": "none"}, "notes_on_the_results": {"notes": ["Another cut of this face gives 1.86 J/m²."]}, "run_times": {"this_property": ["The learned potential PET-OMat, first guess at the structure, which DFT may not use (3 atoms): 13 s on 4 vCPUs (AMD EPYC).", "The learned potential PET-OMat, screening and relaxations of candidate slabs, 3 runs (at most 112 atoms): from 15 s (1 face) to 71 s (12 faces) on 16 vCPUs (Intel Xeon), summing to 1.8 min.", "r²SCAN relaxation in a fixed cell (18 atoms, 81 k-points, cell with vacuum, 5 steps): 2.7 min on 4 vCPUs (Intel Xeon 6975P-C).", "r²SCAN relaxation in a fixed cell, 4 runs (cell with vacuum): from 30 s (12 atoms, 81 k-points, 7 steps) to 99 s (24 atoms, 45 k-points, 10 steps) on 16 vCPUs (Intel Xeon), summing to 4.5 min.", "r²SCAN single point, 4 runs: from 12 s (3 atoms, 2,704 k-points) to 3.2 min (18 atoms, 169 k-points, cell with vacuum) on 4 vCPUs (Intel Xeon), summing to 6.9 min.", "r²SCAN single point, 5 runs: from 20 s (6 atoms, 1,664 k-points) to 88 s (24 atoms, 91 k-points, cell with vacuum) on 16 vCPUs (Intel Xeon), summing to 4.5 min.", "Together these used 3.5 vCPU-hours.", "These runs were for 5 cuts of its faces together."]}}